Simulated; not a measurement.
{"what": "The passage of one Pt atom through monolayer InSe with no defect.", "series": ["Metals through monolayer InSe with no defect (the metal changes)", "Pt through openings in monolayer InSe (the opening changes)", "Pt through sheets with no defect (the sheet changes)"], "method": "Plane-wave PAW DFT in our DFT code, with a smooth cutoff about 570 eV, Gaussian smearing of 0.01 eV, a dipole correction and a search for lower electronic states at each minimum and top. Structures, and every value that names no other method, are from r²SCAN+rVV10 on Γ alone, at its own lattice constant. The values of HSE06+rVV10, rev-vdW-DF2, RPBE are single points at those structures, and not their own minima or saddles. HSE06's rVV10 has our DFT code's own fitted damping. RPBE has no dispersion. Each value under energies includes the change that r²SCAN+rVV10 gave on a Γ-centred 3×3 k-mesh. The periodic cell is neutral, with one guest, and the sheet free-standing, with no substrate, metal film or field. Energies are static, with no zero-point or thermal terms, and with collinear spin and no spin–orbit coupling.", "search": "The learned potential PET-MAD-S 1.6 proposed the structures: it dropped the atom on up to ten spots of each face (or of one, where they're alike) and put it at 16 random places in the sheet, all within 2.9 Å of the cell's middle, and relaxed 3 ways through, of which 2 had their minima relaxed in DFT. The minima and tops given here were then relaxed in r²SCAN+rVV10, with every atom free and the cell fixed, the tops by a climbing elastic band. The atom was also dropped on any of the usual sites that those lacked in r²SCAN+rVV10 itself. The path is the lowest over all those hops, which may be joined through copies by symmetry. Hops that looked far lower than the highest weren't climbed. No path was tried on which the atom stays behind in place of one of the sheet's, so a lower route may exist.", "lab_check": "The barriers are unchecked, as we found no measured one for a metal's passage through a known opening. Against related measurements, mostly on supported sheets or bulk crystals, r²SCAN+rVV10 missed two of our marks. Taking a top under the free atom's energy plus 0.3 eV as passable, it gave 4 of 5 reported outcomes (3 of them inferred with DFT's help), but not the only one that was blocked, Au at bilayer silica. For K on graphene it gave a binding 46% (0.46 eV) stronger, and a height just over 7% lower, than those on graphite, against marks of 25% and 7%. It met our marks on 6 bond lengths in graphene's holes (1.2% off on average; 4 are EXAFS fits of N-doped carbon powders) and on adatoms' sites and magnetism (5 of 6 right, but not Co's site).", "known_errors": "The search can miss a lower path or minimum. A second one, with other random starts and twice the effort, moved 5 of 58 random cases' barriers by over 0.1 eV: one down by 0.4 eV (53%), and four up by 8 to 14%. Another learned potential led DFT to a barrier over 0.1 eV lower in 2 of 27 (by 4 to 5%), and to such a deeper minimum in 1 of 28 (by 7% of its binding). Cells about twice as large moved 10 barriers by 0.05 eV on average (1.5% of their mean, but 45% of the smallest), and their binding energies by up to 7%, though the cases that depend most on the k-mesh weren't among them. In 4 cases VASP, on the same structures, differed by up to 0.02 eV in the barrier (at most 8%) and up to 0.13 eV in the binding energy (29% of that one).", "definitions": "A minimum counts if the guest has pulled none of the sheet's atoms from its place, or else only where no other was found. A landing is the lowest such one that an atom dropped from that side relaxed into, which can lie within the sheet, or at which the proposed paths stopped at over 3.2 Å from the middle on that side, if the way from there has the same top. A barrier is the path's top over that landing, so it leaves out the energy to get away again afterwards. The binding energy is the free atom's and the empty sheet's, less that of the deepest minimum that counts, which needn't lie on the path. A height is over the sheet's middle plane, as that lies about the atom. The solid metal is fcc Pt. An atom is out of its place if it has lost over half of its bonds or, except at a landing, if the guest has taken its site. Such exchanges weren't searched for, and can lie much deeper.", "empty_sheet": {"cell": "In32Se32", "unstrained_lattice_constant_A": 4.007, "faces_are_alike": true, "widest_straight_channel_radius_to_the_nuclei_A": 2.31, "cell_moment_muB": {"r²SCAN+rVV10": 0.0, "HSE06+rVV10": 0.0, "rev-vdW-DF2": 0.0, "RPBE": 0.0}, "highest_filled_and_lowest_empty_level_from_the_upper_vacuum_eV": {"r²SCAN+rVV10": [-6.32, -4.19], "HSE06+rVV10": [-6.59, -4.11]}}, "free_atom_moment_muB": {"r²SCAN+rVV10": 2.0, "HSE06+rVV10": 2.0, "rev-vdW-DF2": 2.0, "RPBE": 2.0}, "outcome": "A trap lies on the path, out of which the atom has to climb about 1.7 eV in r²SCAN+rVV10, more than the barrier from above.", "energies": {"barrier_from_above_eV": {"r²SCAN+rVV10": 0.69, "HSE06+rVV10": 0.64, "rev-vdW-DF2": 0.65, "RPBE": 0.77}, "binding_energy_eV": {"r²SCAN+rVV10": 5.64, "HSE06+rVV10": 5.38, "rev-vdW-DF2": 5.42, "RPBE": 4.53}, "top_over_the_free_atom_eV": {"r²SCAN+rVV10": -3.59, "HSE06+rVV10": -3.39, "rev-vdW-DF2": -3.55, "RPBE": -2.49}, "top_over_the_deepest_minimum_eV": {"r²SCAN+rVV10": 2.05, "HSE06+rVV10": 1.99, "rev-vdW-DF2": 1.88, "RPBE": 2.04}, "deepest_minimum_over_the_solid_metal_eV": {"r²SCAN+rVV10": 0.47}, "top_over_the_solid_metal_eV": {"r²SCAN+rVV10": 2.52}}, "agreement": {"barrier_from_above": "The 4 functionals span 0.13 eV (19% of r²SCAN+rVV10's value), and agree on the sign.", "binding_energy": "The 4 functionals span 1.11 eV (20% of r²SCAN+rVV10's value), and agree on the sign.", "top_over_the_free_atom": "The 4 functionals span 1.10 eV (31% of r²SCAN+rVV10's value), and agree on the sign."}, "landing_from_above": {"height_A": 2.56, "nearest_neighbours_A": {"Se": [2.41, 2.42], "In": [2.51, 2.83, 2.85]}, "guest_hirshfeld_moment_muB": 0.0, "guest_bader_charge_e": -0.44, "sheet_bonds_opened": ["In–Se from 2.64 to 3.34 Å", "In–Se from 2.64 to 3.51 Å"], "largest_move_of_a_sheet_atom_A": 0.57, "cell_moment_muB": {"r²SCAN+rVV10": 0.0, "HSE06+rVV10": 0.0, "rev-vdW-DF2": 0.0, "RPBE": 0.0}, "highest_filled_and_lowest_empty_level_from_the_upper_vacuum_eV": {"r²SCAN+rVV10": [-5.91, -4.2], "HSE06+rVV10": [-6.28, -4.13]}}, "deepest_minimum": {"height_A": -0.01, "nearest_neighbours_A": {"In": [2.65, 2.65, 2.65, 2.65, 2.65, 2.66]}, "guest_hirshfeld_moment_muB": 0.0, "guest_bader_charge_e": -1.16, "largest_move_of_a_sheet_atom_A": 0.66, "cell_moment_muB": {"r²SCAN+rVV10": 0.0, "HSE06+rVV10": 0.0, "rev-vdW-DF2": 0.0, "RPBE": 0.0}, "highest_filled_and_lowest_empty_level_from_the_upper_vacuum_eV": {"r²SCAN+rVV10": [-6.14, -4.53], "HSE06+rVV10": [-6.4, -4.42]}}, "top_of_the_path": {"height_A": 1.44, "nearest_neighbours_A": {"In": [2.55, 2.6, 2.6], "Se": [2.56]}, "guest_hirshfeld_moment_muB": 0.0, "guest_bader_charge_e": -0.52, "largest_move_of_a_sheet_atom_A": 0.54, "cell_moment_muB": {"r²SCAN+rVV10": 0.0, "HSE06+rVV10": 0.0, "rev-vdW-DF2": 0.0, "RPBE": 0.0}, "highest_filled_and_lowest_empty_level_from_the_upper_vacuum_eV": {"r²SCAN+rVV10": [-5.61, -4.3], "HSE06+rVV10": [-5.88, -4.2]}, "energy_of_bending_the_sheet_alone_eV": 1.15}, "path": {"about": "From above to below, in r²SCAN+rVV10, without the finer mesh. Energies count from the landing from above, and the images' include the smearing's entropy.", "steps": [{"minimum_eV": 0.0, "height_A": 2.56, "nearest_neighbours_A": {"Se": [2.41, 2.42], "In": [2.51, 2.83, 2.85]}}, {"hop": "climbed", "top_eV": 0.71, "images_height_A": [2.56, 2.4, 2.3, 1.44, 0.7, 0.18, -0.0], "images_eV": [0.0, 0.17, 0.15, 0.71, 0.13, -0.64, -1.01], "images_cell_moment_muB": [0, 0, 0, 0, 0, 0, 0]}, {"minimum_eV": -1.01, "height_A": -0.0, "nearest_neighbours_A": {"In": [2.67, 2.67, 2.67, 2.67, 2.67, 2.67]}}, {"hop": "a copy of another by symmetry", "top_eV": 0.71, "images_height_A": [0.0, -0.18, -0.7, -1.44, -2.3, -2.4, -2.56], "images_eV": [-1.01, -0.64, 0.13, 0.71, 0.15, 0.17, 0.0], "images_cell_moment_muB": [0, 0, 0, 0, 0, 0, 0]}, {"minimum_eV": 0.0, "height_A": -2.56, "nearest_neighbours_A": {"Se": [2.41, 2.42], "In": [2.51, 2.83, 2.85]}}]}, "structures": {"about": "Cartesian positions in Å, from r²SCAN+rVV10, of the guest and of 24 of the sheet's atoms about its way.", "cell": [[16.03, 0.0, 0.0], [-8.015, 13.882, 0.0], [0.0, 0.0, 19.0]], "empty": ["In 0.00 2.31 1.39", "In 0.00 2.31 -1.39", "Se 2.00 1.16 2.67", "Se 2.00 1.16 -2.67", "Se 0.00 4.63 2.67", "Se 0.00 4.63 -2.67", "In 2.00 -1.16 1.39", "In 2.00 -1.16 -1.39", "Se 4.01 -2.31 2.67", "Se 4.01 -2.31 -2.67", "In 4.01 2.31 1.39", "In 4.01 2.31 -1.39", "Se -4.01 -2.31 2.67", "Se -4.01 -2.31 -2.67", "In -4.01 2.31 1.39", "In -4.01 2.31 -1.39", "Se -2.00 1.16 2.67", "Se -2.00 1.16 -2.67", "In 0.00 -4.63 1.39", "In 0.00 -4.63 -1.39", "In -2.00 -1.16 1.39", "In -2.00 -1.16 -1.39", "Se 0.00 -2.31 2.67", "Se 0.00 -2.31 -2.67"], "landing_from_above": ["Pt -0.03 0.62 2.62", "In 0.05 2.66 1.16", "In 0.02 2.41 -1.62", "Se 2.32 1.06 3.02", "Se 2.01 1.11 -2.70", "Se 0.01 4.74 2.67", "Se 0.00 4.74 -2.84", "In 1.91 -1.15 1.52", "In 1.98 -1.15 -1.28", "Se 3.99 -2.35 2.67", "Se 3.97 -2.29 -2.61", "In 3.96 2.29 1.36", "In 3.99 2.31 -1.43", "Se -4.01 -2.38 2.67", "Se -3.97 -2.28 -2.62", "In -3.96 2.28 1.41", "In -3.97 2.31 -1.38", "Se -2.37 0.99 3.07", "Se -2.00 1.12 -2.66", "In 0.00 -4.72 1.39", "In 0.00 -4.65 -1.39", "In -1.94 -1.17 1.52", "In -1.98 -1.16 -1.27", "Se 0.00 -2.51 2.81", "Se 0.00 -2.31 -2.60"], "deepest_minimum": ["Pt 0.00 -2.31 0.00", "In 0.00 2.31 1.39", "In 0.00 2.32 -1.38", "Se 2.01 1.16 2.66", "Se 2.00 1.16 -2.65", "Se 0.00 4.63 2.67", "Se 0.00 4.63 -2.67", "In 1.82 -1.26 1.63", "In 1.82 -1.26 -1.62", "Se 4.01 -2.32 2.65", "Se 4.01 -2.31 -2.65", "In 4.02 2.30 1.39", "In 4.02 2.30 -1.39", "Se -4.01 -2.32 2.65", "Se -4.01 -2.31 -2.65", "In -4.02 2.30 1.39", "In -4.02 2.30 -1.39", "Se -2.00 1.15 2.66", "Se -2.00 1.16 -2.65", "In 0.00 -4.41 1.62", "In 0.00 -4.41 -1.62", "In -1.82 -1.27 1.62", "In -1.82 -1.26 -1.62", "Se 0.00 -2.32 3.33", "Se 0.00 -2.31 -3.33"], "top_of_the_path": ["Pt -0.06 -0.04 1.48", "In -0.11 2.55 1.22", "In 0.03 2.47 -1.55", "Se 1.95 1.12 2.55", "Se 2.00 1.16 -2.74", "Se -0.03 4.66 2.71", "Se 0.02 4.76 -2.86", "In 2.15 -1.37 1.22", "In 2.15 -1.21 -1.55", "Se 4.03 -2.36 2.71", "Se 4.14 -2.36 -2.87", "In 3.93 2.27 1.25", "In 4.02 2.32 -1.51", "Se -4.25 -2.46 2.85", "Se -3.78 -2.18 -2.37", "In -4.04 2.29 1.43", "In -3.98 2.31 -1.36", "Se -2.11 1.26 2.85", "Se -1.97 1.13 -2.60", "In -0.04 -4.65 1.43", "In 0.01 -4.60 -1.36", "In -2.25 -1.30 1.85", "In -1.70 -0.98 -1.01", "Se 0.04 -2.46 2.85", "Se -0.01 -2.28 -2.60"]}, "run_times": ["relaxation with r²SCAN+rVV10 in our DFT code (4 atoms): 9 s on 8 vCPUs (AMD EPYC).", "starting structures, relaxed by the learned potential PET-MAD-S 1.6 (64 atoms): 29 s on 4 vCPUs (AMD EPYC).", "r²SCAN+rVV10 relaxations in our DFT code, with searches for lower electronic states, 11 runs (64 to 65 atoms): 48 to 480 s each on 16 vCPUs (AMD EPYC).", "a search for resting places and paths, by the learned potential PET-MAD-S 1.6 (65 atoms): 551 s on 8 vCPUs (AMD EPYC).", "r²SCAN+rVV10 climbing elastic band in our DFT code, with a search for lower electronic states at its top, 2 runs (65 atoms): 531 to 660 s each on 16 vCPUs (AMD EPYC).", "single points in our DFT code, with searches for lower electronic states, by r²SCAN+rVV10, rev-vdW-DF2, RPBE, 5 runs (1 to 65 atoms): 229 to 679 s each on 16 vCPUs (AMD EPYC).", "HSE06+rVV10 single point in our DFT code, started from r²SCAN+rVV10's, with searches for lower electronic states, 5 runs (1 to 65 atoms): 33 to 45 s each on one H200.", "single points in our DFT code, with searches for lower electronic states, by r²SCAN+rVV10 (64 atoms): 73 s on 16 vCPUs (AMD EPYC).", "r²SCAN+rVV10 relaxation of the solid metal in our DFT code (1 atoms): 10 s on 8 vCPUs (AMD EPYC)."]}